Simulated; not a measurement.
{"formula": "CaPdSi", "space_group": "P2_1/c", "property": "dilute substitutional solute", "of": {"solute": "Ga"}, "method": {"name": "r²SCAN supercell, relaxed in a fixed cell and corrected for its strain", "program": "dft", "known_error": "In pure non-magnetic metals, plain r²SCAN missed 22 measured heats of solution by 0.13 eV on average and up to 0.5, 32 changes of volume by 0.6 Å³ and up to 3.8, with transition metals' the worst, and 18 bindings with a vacancy by 0.07 eV and up to 0.2, and all three heats at saturation were 0.3 to 0.7 eV too high; no compound was checked."}, "notes": ["One atom of Ga took the place of one of Si or Pd or Ca in a supercell of 48 atoms that repeats every 9.7 Å, and the atoms were relaxed in the fixed cell. Each of three unlike sites was calculated."], "caution": "The crystal's structure or ground state is in some doubt; see the notes after the results.", "structure": {"cell": {"a": 5.883, "b": 5.752, "c": 7.767, "beta": 116.54}, "sites": [["Ca", "4e", 0.2038, 0.1284, 0.3845], ["Pd", "4e", 0.3862, 0.6121, 0.3119], ["Si", "4e", 0.2184, 0.6191, 0.5464]], "relaxed_in": "r²SCAN", "starting_structure": "a calculated one from the Materials Project"}, "values": {"replaces": "Si", "heat_of_solution_from_its_element_eV": -0.56, "chemical_potential_of_the_replaced_atom_for_that_heat_from_its_element_eV": -0.62, "heat_of_solution_at_saturation_eV": 0.0, "change_of_volume_Å3_per_solute_atom": 3.2}, "ground_state": {"method": "r²SCAN", "program": "dft", "energy_above_hull_meV_per_atom": 7, "magnetic_order": "none"}, "notes_on_the_results": {"notes": ["Its heat of solution on Si is −0.56 eV, counted from α-Ga (space group Cmce), so dissolving it gives off heat. That is for the growth of the host that favours the solute most, with a chemical potential, counted from the element at 0 K, of −0.62 eV for Si, in equilibrium with solid Ca₂PdSi₃ (structure by analogy), solid Ca₅Pd₆Si₆ (structure by analogy) and solid Ca₄Pd₄Si₃ from the Materials Project. The heat would be 0.14 eV on Pd and 1.29 eV on Ca, in the growth that favours each. At saturation the heat on Si is 0.00 eV, with chemical potentials, counted from the elements at 0 K, of −0.57 eV for Ga and −0.62 eV for Si, in equilibrium with solid Ca₂PdSi₃ (structure by analogy), solid Ca₅Pd₆Si₆ (structure by analogy), solid Ca₄Pd₄Si₃ from the Materials Project and solid CaGa₂ from the Materials Project. That heat depends on how stable solid Ca₂PdSi₃ and solid Ca₅Pd₆Si₆ really are, for which only a predicted structure was used. With little or no cost even then, it may dissolve far beyond the dilute limit, or form a compound that isn't listed.", "With the Ga on Si, relaxing moves the nearest atoms: 3 Pd by 0.10 Å outwards; 1 Si by 0.06 Å outwards. The Ga ends 0.03 Å off the site, and as nearest neighbours has 3 Pd at 2.48 to 2.55 Å and 1 Si at 2.81 Å. By the cell's stress and the host's bulk modulus, each atom of Ga would swell the crystal by 3.2 Å³, or 17% of a mean atom's volume. This state has no moments, and no run started with one on the solute.", "On Pd the Ga would change the volume by +2.8 Å³, and has 3 Si at 2.44 to 2.50 Å. On Ca it would change the volume by −8.0 Å³, ends 0.83 Å off the site, and has 3 Si at 2.62 to 2.99 Å and 3 Pd at 2.65 to 2.72 Å.", "No site between the atoms was calculated. Each cell was relaxed again after the Ga had been pushed 0.3 Å off its place, so that no symmetry could hold it. That gained no more than 0.02 eV. A lower form may still have been missed. Zero-point motion and the entropy of vibrations are left out.", "The remaining notes are on the crystal's structure and ground state.", "Learned potentials relaxed some other structures of this formula and put them higher, and DFT didn't calculate them, so one may still be lower."]}, "run_times": {"this_property": ["Choice of a supercell: 4 s on 16 vCPUs (AMD EPYC).", "r²SCAN single point, 9 runs: from 15 s (12 atoms, 576 k-points) to 3.1 min (48 atoms, 144 k-points) on 16 vCPUs, summing to 13 min.", "r²SCAN relaxation in a fixed cell, 9 runs (48 atoms, 18 k-points): from 38 s to 1.9 min (both of those: 5 steps) on 16 vCPUs, summing to 8.6 min.", "Together these used 5.7 vCPU-hours.", "Its runs, timed or not, include those on the perfect crystal, but not any shared ones behind its elements' energies and its competing phases."]}}